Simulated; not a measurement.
{"formula": "FeCrO3", "space_group": "R-3", "property": "electronic permittivity and Born charges", "method": {"name": "HSE06 perturbation theory, with the ions held, on the structure from r²SCAN+U (U = 2.5 eV on Fe and 1 eV on Cr), in its magnetic order", "program": "dft", "known_error": "In our tests of HSE06 on 15 magnetic insulators, beside four in which it gave no value or didn't finish, the electronic permittivity was typically 6% from the measured one, and no crystal's mean error was much over 10%, except in two compounds of Eu, whose values were 20 and 51% too high."}, "notes": ["The indices and the reflectance, at normal incidence, hold well below the gap and above the vibrations, and the polarisability is by Clausius and Mossotti's relation. A single permittivity is a mean over directions, and the single index and the reflectance follow from the mean electronic permittivity. The principal indices are listed lowest first, and the birefringence is their spread.", "Tensors have x along a and y in the plane of a and b, and a Born tensor is that of the atom at its site's listed position, with a row for each direction of the field.", "The structure's stability wasn't tested in HSE06.", "The remaining notes are on the crystal's structure and ground state.", "In our tests on oxides, the gap in r²SCAN with a U missed measured ones by 0.5 eV on average, and was about as often too wide as too narrow.", "r²SCAN+U can choose the wrong magnetic order, or give one to a crystal that really has none."], "caution": "Some of these results are doubtful; see the notes after them.", "structure": {"cell": {"a": 5.028, "c": 13.621}, "sites": [["Fe", "6c", 0, 0, 0.1408], ["Cr", "6c", 0, 0, 0.3459], ["O", "18f", 0.0064, 0.3076, 0.252]], "relaxed_in": "r²SCAN+U (U = 2.5 eV on Fe and 1 eV on Cr)", "starting_structure": "a calculated one from the Materials Project"}, "values": {"electronic_permittivity": 5.79, "refractive_index": 2.41, "principal_refractive_indices": [2.369, 2.425, 2.425], "birefringence": 0.056, "reflectance_below_the_gap": 0.17, "electronic_polarisability_Å3_per_formula_unit": 7.3, "electronic_permittivity_tensor": [[5.88, 0, 0], [0, 5.88, 0], [0, 0, 5.61]], "born_charges_e": [{"site": "Fe", "mean": 3.86, "tensor": [[3.99, 0.16, 0], [-0.16, 3.99, 0], [0, 0, 3.6]]}, {"site": "Cr", "mean": 3.24, "tensor": [[3.36, -0.18, 0], [0.18, 3.36, 0], [0, 0, 3.01]]}, {"site": "O", "mean": -2.37, "tensor": [[-2.42, 0.27, -0.64], [0.26, -2.47, -0.27], [-0.8, -0.31, -2.21]]}]}, "ground_state": {"method": "r²SCAN+U", "program": "dft", "energy_above_hull_meV_per_atom": 5, "magnetic_order": "ferrimagnetic"}, "notes_on_the_results": {"notes": ["The field's k-mesh was a little too coarse. So HSE06's response is corrected by half of the change that PBEsol+U shows from that mesh to a converged one, since HSE06's electronic permittivity changed by about that share in our tests. Uncorrected, the mean electronic permittivity is 5.73."]}, "run_times": {"this_property": ["HSE06 single point (10 atoms, 50 k-points, spin-polarised): 14 s on 16 vCPUs (AMD EPYC).", "HSE06 DFPT permittivity and Born charges with their ground state (10 atoms, 50 k-points, spin-polarised): 9.0 min on 16 vCPUs (AMD EPYC).", "PBEsol+U single point, 2 runs (10 atoms, spin-polarised): 6 s (98 k-points) and 9 s (432 k-points) on 4 vCPUs (AMD EPYC).", "PBEsol+U single point with band energies (10 atoms, 432 k-points, bands at 94 k-points, spin-polarised): 8 s on 16 vCPUs (AMD EPYC).", "PBEsol+U single point with band energies, 2 runs (10 atoms, 432 k-points, spin-polarised): 9 s (bands at 45 k-points) and 13 s (bands at 60 k-points) on 4 vCPUs (AMD EPYC).", "PBEsol+U DFPT permittivity and Born charges with their ground state (10 atoms, 50 k-points, spin-polarised): 66 s on 4 vCPUs (AMD EPYC).", "PBEsol+U DFPT permittivity and Born charges with their ground state (10 atoms, 6×6×6 k-mesh, 6×6×6 k-mesh for the field's response in a reduced basis, spin-polarised): 2.1 min on 16 vCPUs (AMD EPYC).", "Together these used 3.2 vCPU-hours."]}}